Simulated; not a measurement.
{"formula": "Rh2GeP", "space_group": "Pmc2_1", "property": "optical response and colour of a metal", "method": {"name": "r²SCAN", "program": "dft", "known_error": "In our tests on 21 metals, its reflectance near 633 nm missed the measured one by 4 percentage points in the median, but by 19 to 28 in copper, TiN and AuAl₂, and in an earlier test by 38 in VN."}, "notes": ["The spectrum is that of independent particles, without local fields or spin–orbit coupling. The free electrons' damping isn't calculated, but taken as 0.1 eV. The transitions between bands are smeared by 0.1 eV, and their lifetimes, which would smooth peaks and dips, are left out.", "A reflectance is a flat surface's at normal incidence, and the colour is that of its mirror reflection in daylight. They and ε are means over polarisations. The film is free-standing and has that mean ε, and the sunlight is AM1.5G. The sphere is far smaller than the wavelength, and a value for a range is a mean over photon energy.", "The lowest plasmon is taken as the first energy at which ε₁ rises through zero with an ε₂ under 2, or under 5 if that zero is sharp. The strongest peak of energy loss can lie far higher. Over 8 eV ε₁ often grazes zero, so the plasmon can be many eV wide, and another zero could have counted. Its energy hasn't been tested against measurement."], "structure": {"cell": {"a": 3.482, "b": 6.088, "c": 5.482}, "sites": [["Rh", "2a", 0, 0.0339, 0], ["Rh", "2b", 0.5, 0.4355, 0.0202], ["Ge", "2a", 0, 0.3351, 0.702], ["P", "2b", 0.5, 0.1732, 0.3221]], "relaxed_in": "r²SCAN", "starting_structure": "a calculated one from the Open Quantum Materials Database"}, "values": {"unscreened_plasma_energy_of_free_electrons_eV": 3.65, "least_unscreened_plasma_energy_over_polarisations_eV": 2.78, "polarisation_of_plasmon_and_onset": "along a", "lowest_plasmon_eV": 20.38, "interband_onset_eV": null, "reflectance_percent": {"450 nm": 48, "550 nm": 50, "633 nm": 47, "650 nm": 47}, "permittivity_at_633_nm": {"ε1": 14, "ε2": 17}, "interband_ε2": {"0.5 eV": 3.0, "0.75 eV": 5.3, "1 eV": 9.4, "1.25 eV": 13, "1.5 eV": 18, "2 eV": 17, "3 eV": 16, "5 eV": 12}, "colour_CIELAB": {"L*": 76, "a*": -2, "b*": 2, "C*": 2}, "sunlight_absorbed_by_an_opaque_piece_percent": 52, "daylight_through_a_10_nm_film_percent": 22, "width_of_hyperbolic_range_eV": 0.13, "absorption_of_a_small_sphere_in_water_um2_per_um3": {"400 to 700 nm": 9.7, "700 to 1350 nm": 3.3}, "mean_interband_ε2_from_800_to_2500_nm": 10}, "ground_state": {"method": "r²SCAN", "program": "dft", "energy_above_hull_meV_per_atom": 28, "magnetic_order": "none"}, "notes_on_the_results": {"notes": ["The free electrons' plasma energy is 3.65 eV (4.8 along a, 3.0 along b and 2.8 along c). The plasmon is given for light polarised along a, where the crystal conducts best. That polarisation's ε₁ first rises through zero at 0.92 eV, but with an ε₂ of 10 that is too damped to count as a plasmon. The lowest zero that is sharp, or has little loss, is the plasmon at 20.38 eV.", "Up to 8 eV, the mean ε₂ of the transitions between bands has a local peak of 21 at 2.2 eV. For light polarised along a, the ε₂ of the transitions between bands is already over 1 at 0.3 eV, the lowest energy that is looked at, so no onset is given. A clear window, in which it stays under 1 just above the plasmon, is looked for only where the plasmon lies under 5 eV.", "At 633 nm, depending on the polarisation, it reflects 44% along a, 54% along b and 44% along c, a contrast of 10 points.", "Between 0.5 and 5 eV, a small sphere of it in water absorbs with its most prominent peak at 0.56 eV, where its cross-section for each volume is 5.4 μm² per μm³ and ε is −3.2 + 5.2i for the polarisation that absorbs most. By 5 eV that cross-section has risen further, to 39. The sphere's plasmon needs ε₁ near −3.5 and a small ε₂.", "From 0.64 eV to 0.77 eV the crystal is hyperbolic: ε₁ is negative for one polarisation and positive for another, and in both larger in size than ε₂. The loss matters least at 0.70 eV, where ε is −19 + 12i along a, 14 + 9.3i along b and 6.0 + 3.9i along c. Its lower end is set by the positive ε₁, and just beyond it ε is 9.2 + 9.7i along b. Its upper end is set by the negative ε₁, and just beyond it ε is −11 + 11i along a.", "The remaining notes are on the crystal's structure and ground state.", "The crystal lies 28 meV per atom above another structure of this formula, one from Alexandria in space group P2_1/c."]}, "run_times": {"this_property": ["r²SCAN single point with independent-particle optics (8 atoms, 540 k-points, 270-point k-mesh for the optics, 111 bands, k·p interpolation between the k-points): 2.8 min on 4 vCPUs (Intel Xeon)."]}}